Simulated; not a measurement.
{"formula": "Ca6Ni5O15", "space_group": "P2_1", "property": "electronic permittivity and Born charges", "method": {"name": "HSE06 perturbation theory, with the ions held, on the structure from r²SCAN+U (U = 2.4 eV on Ni), in its magnetic order", "program": "dft", "known_error": "In our tests of HSE06 on 15 magnetic insulators, beside four in which it gave no value or didn't finish, the electronic permittivity was typically 6% from the measured one, and no crystal's mean error was much over 10%, except in two compounds of Eu, whose values were 20 and 51% too high."}, "notes": ["The indices and the reflectance, at normal incidence, hold well below the gap and above the vibrations, and the polarisability is by Clausius and Mossotti's relation. A single permittivity is a mean over directions, and the single index and the reflectance follow from the mean electronic permittivity. The principal indices are listed lowest first, and the birefringence is their spread.", "Tensors have x along a and y in the plane of a and b, and a Born tensor is that of the atom at its site's listed position, with a row for each direction of the field. An element's sites are numbered in the structure's order.", "The structure's stability wasn't tested in HSE06.", "The remaining notes are on the crystal's structure and ground state.", "In our tests on oxides, the gap in r²SCAN with a U missed measured ones by 0.5 eV on average, and was about as often too wide as too narrow.", "r²SCAN+U can choose the wrong magnetic order, or give one to a crystal that really has none.", "With a U, an order of the d orbitals can distort a crystal far more than it really does."], "caution": "Some of these results are doubtful; see the notes after them.", "structure": {"cell": {"a": 6.655, "b": 9.138, "c": 9.783, "beta": 95.17}, "sites": [["Ca", "2a", 0.001, 0, 0.2449], ["Ca", "2a", 0.1857, 0.3003, 0.099], ["Ca", "2a", 0.1928, 0.8047, 0.5918], ["Ca", "2a", 0.3554, 0.969, 0.9243], ["Ca", "2a", 0.3571, 0.475, 0.4283], ["Ca", "2a", 0.4953, 0.3386, 0.7556], ["Ni", "2a", 0.0004, 0.6485, 0.2513], ["Ni", "2a", 0.1976, 0.6427, 0.0511], ["Ni", "2a", 0.2028, 0.1513, 0.5512], ["Ni", "2a", 0.3989, 0.1534, 0.3499], ["Ni", "2a", 0.4034, 0.6446, 0.8533], ["O", "2a", 0.0738, 0.6216, 0.4395], ["O", "2a", 0.0766, 0.1215, 0.9356], ["O", "2a", 0.1517, 0.249, 0.3805], ["O", "2a", 0.1531, 0.7393, 0.8777], ["O", "2a", 0.1581, 0.2952, 0.679], ["O", "2a", 0.1644, 0.7903, 0.18], ["O", "2a", 0.2101, 0.5282, 0.2076], ["O", "2a", 0.2167, 0.0318, 0.7055], ["O", "2a", 0.2606, 0.4771, 0.9466], ["O", "2a", 0.2785, 0.9949, 0.4393], ["O", "2a", 0.3405, 0.0615, 0.1566], ["O", "2a", 0.3402, 0.5704, 0.6726], ["O", "2a", 0.4676, 0.7027, 0.0377], ["O", "2a", 0.473, 0.2139, 0.55], ["O", "2a", 0.4928, 0.3166, 0.2603]], "relaxed_in": "r²SCAN+U (U = 2.4 eV on Ni)", "starting_structure": "a guess, made by putting other elements into another crystal's structure, and relaxing or resizing it with learned potentials"}, "values": {"electronic_permittivity": 5.19, "refractive_index": 2.28, "principal_refractive_indices": [2.064, 2.066, 2.653], "birefringence": 0.589, "reflectance_below_the_gap": 0.152, "electronic_polarisability_Å3_per_formula_unit": 41.2, "electronic_permittivity_tensor": [[5.39, 0, -1.36], [0, 4.27, 0], [-1.36, 0, 5.92]], "born_charges_e": [{"site": "Ca1", "mean": 2.79, "tensor": [[2.85, 0.01, 0.11], [-0.02, 2.87, -0.01], [0.29, -0.05, 2.66]]}, {"site": "Ca2", "mean": 2.62, "tensor": [[2.47, -0.2, 0.13], [0.26, 2.93, -0.19], [0.48, 0.41, 2.45]]}, {"site": "Ca3", "mean": 2.71, "tensor": [[2.76, -0.07, 0.11], [0.21, 2.9, -0.16], [0.33, 0.25, 2.47]]}, {"site": "Ca4", "mean": 2.72, "tensor": [[2.71, -0.03, 0.28], [-0.06, 2.87, 0.12], [0.11, 0.05, 2.59]]}, {"site": "Ca5", "mean": 2.69, "tensor": [[2.61, 0.17, 0.28], [-0.01, 2.89, 0.14], [0.25, -0.1, 2.58]]}, {"site": "Ca6", "mean": 2.63, "tensor": [[2.61, 0.03, 0.64], [-0.06, 2.77, 0.05], [0.01, 0.1, 2.52]]}, {"site": "Ni1", "mean": 2.75, "tensor": [[2.95, -0.04, -2.13], [-0.07, 1.32, 0.13], [-2.08, 0, 3.96]]}, {"site": "Ni2", "mean": 2.67, "tensor": [[2.84, 0.12, -1.79], [-0.03, 1.49, 0.18], [-1.78, -0.1, 3.68]]}, {"site": "Ni3", "mean": 2.68, "tensor": [[2.85, -0.08, -1.78], [0.1, 1.43, -0.1], [-1.58, 0.05, 3.76]]}, {"site": "Ni4", "mean": 2.3, "tensor": [[2.41, -0.07, -1.36], [0.06, 1.45, -0.09], [-1.38, 0.08, 3.04]]}, {"site": "Ni5", "mean": 2.31, "tensor": [[2.44, 0.02, -1.37], [-0.11, 1.35, 0.02], [-1.21, -0.07, 3.14]]}, {"site": "O1", "mean": -1.87, "tensor": [[-2.47, 0.36, 0.2], [0.36, -0.8, -0.14], [0.04, -0.05, -2.35]]}, {"site": "O2", "mean": -1.76, "tensor": [[-2.34, 0.35, 0.27], [0.26, -0.72, -0.07], [0.28, -0.11, -2.21]]}, {"site": "O3", "mean": -1.89, "tensor": [[-1.93, 0.34, 0.42], [0.28, -1.27, 0.37], [0.24, 0.42, -2.48]]}, {"site": "O4", "mean": -2.0, "tensor": [[-2.1, 0.23, 0.5], [0.48, -1.51, 0.39], [0.34, 0.67, -2.39]]}, {"site": "O5", "mean": -1.83, "tensor": [[-1.7, -0.27, 0.84], [-0.21, -2.03, -0.41], [0.84, -0.49, -1.76]]}, {"site": "O6", "mean": -1.83, "tensor": [[-1.75, -0.38, 0.76], [-0.2, -2.08, -0.53], [0.82, -0.39, -1.68]]}, {"site": "O7", "mean": -1.7, "tensor": [[-1.35, 0.52, 0.55], [0.57, -1.5, 0.31], [0.47, 0.31, -2.24]]}, {"site": "O8", "mean": -1.83, "tensor": [[-1.55, 0.62, 0.53], [0.6, -1.63, 0.47], [0.61, 0.31, -2.31]]}, {"site": "O9", "mean": -1.95, "tensor": [[-1.54, 0.16, 0.62], [-0.05, -2.26, -0.18], [0.5, -0.39, -2.05]]}, {"site": "O10", "mean": -1.97, "tensor": [[-1.5, 0.04, 0.85], [-0.19, -2.24, -0.06], [0.66, -0.3, -2.18]]}, {"site": "O11", "mean": -2.15, "tensor": [[-2.53, -0.3, 0.21], [-0.34, -1.68, -0.21], [0.17, -0.37, -2.23]]}, {"site": "O12", "mean": -2.14, "tensor": [[-2.18, -0.64, 0.17], [-0.63, -1.55, -0.06], [0.2, -0.08, -2.69]]}, {"site": "O13", "mean": -1.89, "tensor": [[-2.32, -0.46, 0.34], [-0.38, -1.24, -0.32], [0.51, -0.08, -2.1]]}, {"site": "O14", "mean": -1.94, "tensor": [[-2.47, -0.32, 0.09], [-0.36, -1.33, -0.26], [0.39, -0.18, -2.01]]}, {"site": "O15", "mean": -2.11, "tensor": [[-1.74, -0.05, 0.54], [-0.13, -2.41, 0.12], [0.48, 0.11, -2.18]]}]}, "ground_state": {"method": "r²SCAN+U", "program": "dft", "energy_above_hull_meV_per_atom": 30, "magnetic_order": "antiferromagnetic", "kind_of_order_is_decided_in_this_method": false}, "notes_on_the_results": {"notes": ["Where the gap without exact exchange is narrow or closed, as it is here, HSE06's electronic permittivity can be far off.", "The remaining notes are on the crystal's structure and ground state.", "The crystal's relaxation began in space group R32 with 26 atoms in the primitive cell, and didn't keep that symmetry.", "Against the structure on which the magnetic orders were first compared, the lowest one's relaxation shifts atoms by up to 0.12 Å."]}, "run_times": {"this_property": ["HSE06 single point (52 atoms, 16 k-points, spin-polarised): 2.1 h on 16 vCPUs (AMD EPYC).", "HSE06 DFPT permittivity and Born charges with their ground state (52 atoms, 16 k-points, further k-points of its own for the field's response, spin-polarised): 48 min on 32 vCPUs (AMD EPYC).", "Together these used 59 vCPU-hours."]}}